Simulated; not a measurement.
{"formula": "Cs2LiCu2Br6", "space_group": "C2/m", "property": "magnetic ground state among collinear orders", "method": {"name": "r²SCAN+U+rVV10 (U = 3 eV on Cu)", "program": "dft", "known_error": "It can choose the wrong order, or give one to a crystal that really has none, and on three antiferromagnets of divalent Cu in our tests, r²SCAN with a U made the strongest coupling 1.3 to 1.9 times the measured one. Its competing phases and elements may have used any of our builds. Put on one zero, their energies agreed within 0.13 meV per atom in nine of ten, but about one magnetic run in fifty ended in another state."}, "notes": ["The moments are spins alone, and a site's is that within a sphere whose radius is about 0.4 of its atom's shortest bond.", "A label such as Br1 counts that element's sites, in the structure's order."], "caution": "Some of these results are doubtful; see the notes after them.", "structure": {"cell": {"a": 13.073, "b": 7.845, "c": 8.724, "beta": 132.55}, "sites": [["Cs", "4i", 0.2393, 0, 0.7592], ["Li", "2a", 0, 0, 0], ["Cu", "4i", 0.5147, 0, 0.3639], ["Br", "4i", 0.2894, 0, 0.2627], ["Br", "8j", 0.0231, 0.2304, 0.2466]], "relaxed_in": "r²SCAN+U+rVV10 (U = 3 eV on Cu)", "starting_structure": "a calculated one from the Alexandria database"}, "values": {"magnetic_order": "antiferromagnetic", "kind_of_order_is_decided_in_this_method": false, "net_moment_μB_per_formula_unit": 0.0, "site_moments_μB": {"Cu": [0.25, -0.25], "Br1": [0.1, -0.1]}, "list_of_orders": [{"order": "spins opposed in none of the Cu–Cu pairs at 2.65 Å, none at 6.09 Å and half at 6.25 Å", "energy_meV_per_magnetic_atom": -2.6}, {"order": "spins opposed in none of the Cu–Cu pairs at 2.65 Å, none at 6.09 Å and all at 6.25 Å", "energy_meV_per_magnetic_atom": -2.4}, {"order": "spins opposed in none of the Cu–Cu pairs at 2.65 Å, all at 6.09 Å and all at 6.25 Å", "energy_meV_per_magnetic_atom": -2.2}, {"order": "the ground state's order (spins opposed in none of the Cu–Cu pairs at 2.65 Å, half at 6.09 Å and half at 6.25 Å)", "energy_meV_per_magnetic_atom": -2.0}, {"order": "parallel spins", "energy_meV_per_magnetic_atom": 0}, {"order": "spins opposed in all of the Cu–Cu pairs at 2.65 Å, none at 6.09 Å and all at 6.25 Å", "energy_meV_per_magnetic_atom": 41}]}, "ground_state": {"method": "r²SCAN+U+rVV10", "program": "dft", "energy_above_hull_meV_per_atom": 23}, "notes_on_the_results": {"notes": ["By their coarse meshes of k-points, the list's energies can be several meV off.", "The crystal's relaxation moved far from the starting structure.", "The magnetic order is undecided, since the lowest states are too close to rank with confidence. One of them has a net moment of 1.0 μB per formula unit, and the values are for another. Spins are parallel out to 2.65 Å, and opposed in half of the Cu–Cu pairs at 6.09 Å and in half at 6.25 Å.", "No state is clearly lower than this one, of those found from 37 collinear starts. The list's distances and energies, per Cu, are from rougher runs with fewer k-points, on one structure close to the final one. With the two compared states relaxed and with the full k-points, this state lies 1.8 meV per Cu below parallel spins. With the full k-points, and relaxed, the order that promised the most (at −2.6 in the rougher runs) lies 0.6 meV per Cu below this state. The list leaves out further states, from −1.4 up.", "Parallel spins gain 141 meV per Cu by a distortion that changes the crystal's symmetry, to which an opposed order led, and the comparison allows for that.", "The electrons with a U may settle in several states, and this is the lowest that a search found in this cell.", "Where a spin is spread over several atoms, as here, the gap in r²SCAN+U+rVV10 was mostly from a tenth to nearly all of HSE06's in our tests."]}}